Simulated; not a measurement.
{"formula": "In2AlSb3", "space_group": "I-4m2", "property": "infrared spectrum", "method": {"name": "r²SCAN+rVV10, from the harmonic vibrations at Γ and the Born charges, with the response to a field in r²SCAN", "program": "dft", "known_error": "In our tests of r²SCAN on 200 measured infrared and Raman lines of 41 crystals, half of the frequencies were within 1.6% and nine in ten within 7%, soft ones worst, but no intensity was compared with a measurement."}, "notes": ["By symmetry, the optical modes are 2A1, seen in Raman spectra alone; and 3B2 + 5E, seen in both Raman and infrared spectra.", "The lines are at their harmonic, transverse frequencies. Stability away from Γ wasn't calculated. Intensities are areas, averaged over directions and for a mole of the formula as it's written. A relative one has the largest as 100, and is null where symmetry forbids the line. Brackets give the direction of the field that is absorbed. Only the main shares of the kinetic energy are given. A line with no motion named may still stretch bonds.", "The values leave out spin–orbit coupling.", "The remaining notes are on the crystal's structure and ground state.", "Without spin–orbit coupling, a narrow gap in r²SCAN+rVV10 of a compound of Sb, Te, Hg or Tl can be too wide as well as too narrow.", "With spin–orbit coupling a gap in r²SCAN+rVV10 is usually too narrow, so it needn't be nearer the real one than the gap without."], "structure": {"cell": {"a": 4.519, "c": 19.212}, "sites": [["In", "4e", 0, 0, 0.3365], ["Al", "2a", 0, 0, 0], ["Sb", "2c", 0, 0.5, 0.25], ["Sb", "4f", 0, 0.5, 0.5761]], "relaxed_in": "r²SCAN+rVV10", "starting_structure": "a calculated one, made by putting other elements into a structure from the Materials Project or the Crystallography Open Database and relaxing it with the learned potential PET-OMat"}, "values": {"infrared_active_lines": 8, "strongest_line_cm-1": 292, "its_intensity_km_per_mol": 403, "total_intensity_km_per_mol": 953, "highest_polar_longitudinal_frequency_cm-1": 316, "lines": [{"frequency_cm-1": 40, "symmetry": "E (⊥ c)", "relative_intensity": 0, "raman_active": true, "kinetic_energy": "In 54%, Sb 45%"}, {"frequency_cm-1": 56, "symmetry": "E (⊥ c)", "relative_intensity": 1, "raman_active": true, "kinetic_energy": "Sb 71%, In 16%"}, {"frequency_cm-1": 111, "symmetry": "A1", "relative_intensity": null, "raman_active": true, "kinetic_energy": "Sb 57%, In 43%"}, {"frequency_cm-1": 125, "symmetry": "B2 (∥ c)", "relative_intensity": 2, "raman_active": true, "kinetic_energy": "Sb 85%"}, {"frequency_cm-1": 174, "symmetry": "E (⊥ c)", "relative_intensity": 5, "raman_active": true, "kinetic_energy": "Sb 56%, In 44%", "motion": "stretches In–Sb"}, {"frequency_cm-1": 179, "symmetry": "E (⊥ c)", "relative_intensity": 57, "raman_active": true, "kinetic_energy": "Sb 51%, In 48%", "motion": "stretches In–Sb"}, {"frequency_cm-1": 179, "symmetry": "A1", "relative_intensity": null, "raman_active": true, "kinetic_energy": "In 57%, Sb 43%", "motion": "stretches In–Sb"}, {"frequency_cm-1": 184, "symmetry": "B2 (∥ c)", "relative_intensity": 39, "raman_active": true, "kinetic_energy": "In 53%, Sb 47%", "motion": "stretches In–Sb"}, {"frequency_cm-1": 292, "symmetry": "E (⊥ c)", "relative_intensity": 100, "raman_active": true, "kinetic_energy": "Al 82%, Sb 18%", "motion": "stretches Al–Sb"}, {"frequency_cm-1": 312, "symmetry": "B2 (∥ c)", "relative_intensity": 32, "raman_active": true, "kinetic_energy": "Al 91%", "motion": "stretches Al–Sb"}]}, "ground_state": {"method": "r²SCAN+rVV10", "program": "dft", "energy_above_hull_meV_per_atom": 8, "magnetic_order": "none"}, "notes_on_the_results": {"notes": ["The Born charges, as means over directions and each element's atoms, are 2.22 for In, 1.87 for Al and −2.10 for Sb."]}, "run_times": {"this_property": ["r²SCAN+rVV10 finite-difference Γ-point phonons with their ground state (6 atoms, 243 k-points): 96 s on 16 vCPUs (AMD EPYC).", "r²SCAN DFPT permittivity and Born charges with their ground state (6 atoms, 243 k-points, 864-point k-mesh for the field's response in a reduced basis): 3.6 min on 16 vCPUs (AMD EPYC).", "Together these used 83 vCPU-minutes."]}}